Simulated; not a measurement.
{"formula": "Ni2FePaO6", "space_group": "R3", "property": "magnetic ground state among collinear orders", "method": {"name": "r²SCAN+U (U = 2.4 eV on Ni and 2.5 eV on Fe)", "program": "dft", "known_error": "On oxides and halides with a U in our tests, it told rightly whether a magnet has a net moment or is an antiferromagnet in 158 of 184, missed measured ordered moments by 0.3 μB on average, and gave an order to 10 of 11 that really have none."}, "notes": ["The moments are spins alone, and a site's is that within a sphere whose radius is about 0.4 of its atom's shortest bond.", "A label such as Ni1 counts that element's sites, in the structure's order.", "The values with spin–orbit coupling rest on a further run, with no atom moved and the spins started along c. All the others leave it out.", "Few compounds of Pa have been made, so a missing competing phase is likelier than usual.", "In our tests on oxides, the gap in r²SCAN with a U missed measured ones by 0.5 eV on average, and was about as often too wide as too narrow."], "caution": "Some of these results are doubtful; see the notes after them.", "structure": {"cell": {"a": 5.249, "c": 14.244}, "sites": [["Ni", "3a", 0, 0, 0], ["Ni", "3a", 0, 0, 0.4994], ["Fe", "3a", 0, 0, 0.702], ["Pa", "3a", 0, 0, 0.2042], ["O", "9b", 0.0218, 0.7183, 0.6011], ["O", "9b", 0.0221, 0.3508, 0.7644]], "relaxed_in": "r²SCAN+U (U = 2.4 eV on Ni and 2.5 eV on Fe)", "starting_structure": "a calculated one from the Alexandria database"}, "values": {"magnetic_order": "ferrimagnetic", "kind_of_order_is_decided_in_this_method": true, "net_moment_μB_per_formula_unit": 5.0, "magnetisation_T": 0.51, "site_moments_μB": {"Ni1": 1.67, "Ni2": -1.64, "Fe": 3.99, "Pa": 0.06, "O1": 0.07, "O2": 0.1}, "with_spin_orbit": {"sizes_of_spin_moments_μB": {"Ni": 1.65, "Fe": 3.99}, "net_spin_moment_μB_per_formula_unit": 4.99}, "without_it_on_the_same_k_points": {"sizes_of_spin_moments_μB": {"Ni": 1.65, "Fe": 3.99}, "net_spin_moment_μB_per_formula_unit": 5.0}, "list_of_orders": [{"order": "the ground state's order (spins opposed in all of the Fe–Ni2 pairs at 2.89 Å, none of the Fe–Ni1 pairs at 3.08 Å, all of the Fe–Ni2 pairs at 3.56 Å and all of the Ni1–Ni2 pairs at 3.85 Å)", "energy_meV_per_magnetic_atom": -29}, {"order": "spins opposed in none of the Fe–Ni2 pairs at 2.89 Å, all of the Fe–Ni1 pairs at 3.08 Å, all of the Fe–Ni2 pairs at 3.56 Å and half of the Ni1–Ni2 pairs at 3.85 Å", "energy_meV_per_magnetic_atom": -25}, {"order": "spins opposed in none of the Fe–Ni2 pairs at 2.89 Å, none of the Fe–Ni1 pairs at 3.08 Å, all of the Fe–Ni2 pairs at 3.56 Å and half of the Ni1–Ni2 pairs at 3.85 Å", "energy_meV_per_magnetic_atom": -24}, {"order": "Fe opposed to Ni (spins opposed in all of the Fe–Ni2 pairs at 2.89 Å, all of the Fe–Ni1 pairs at 3.08 Å, all of the Fe–Ni2 pairs at 3.56 Å and none of the Ni1–Ni2 pairs at 3.85 Å)", "energy_meV_per_magnetic_atom": -12.5}, {"order": "parallel spins", "energy_meV_per_magnetic_atom": 0}]}, "ground_state": {"method": "r²SCAN+U", "program": "dft", "energy_above_hull_meV_per_atom": 85}, "notes_on_the_results": {"notes": ["By their coarse meshes of k-points, the list's energies can be several meV off.", "Spins are opposed in all of the Fe–Ni2 pairs at 2.89 Å and in none of the Fe–Ni1 pairs at 3.07 Å.", "This is the lowest state found from 17 collinear starts. The list's distances and energies, per Ni or Fe atom, are from rougher runs with fewer k-points, on the structure relaxed from parallel spins. With the two compared states relaxed and with the full k-points, this state lies 31 meV per Ni or Fe atom below parallel spins. The list leaves out further states, from −18.8 up."]}}